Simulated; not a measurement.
{"formula": "MnIn2CrO6", "space_group": "P1", "property": "effective masses", "method": {"name": "r²SCAN+U without spin–orbit coupling or phonons, as the bare bands' conductivity masses, averaged over each edge's carriers at 300 K", "program": "The DFT code and BoltzTraP2 26.3.1"}, "notes": ["A carrier's mass is the harmonic mean over directions.", "The distance to the next band is the least at one k-point, among the states within 0.1 eV of the edge.", "Spin–orbit coupling on its heavy atoms can change the masses markedly.", "The moments are held in their order, which a real crystal may have lost at 300 K. Another order, even of nearly the same energy, can halve or double a heavy mass.", "Values are capped at 50 mₑ. A heavier mass is only rough, and the interpolation's noise can make it far too light.", "These masses can depend strongly on the U, and with the same U two codes differed by a quarter in one of our tests. Real carriers in such a crystal may hop as small polarons, which are left out.", "The remaining notes are on the crystal's structure and ground state.", "In our tests on oxides, the gap in r²SCAN with a U missed measured ones by 0.5 eV on average, and was about as often too wide as too narrow.", "r²SCAN+U can choose the wrong magnetic order, or give one to a crystal that really has none."], "caution": "Some of these results are doubtful; see the notes after them.", "values": {"electron_mass_mₑ": 2.6, "electron_masses_by_direction_mₑ": {"at 3° from a": 1.5, "at 3° from c": 2.1, "normal to the ac plane": "over 50"}, "electron_density_of_states_mass_mₑ": 3.9, "effective_density_of_conduction_states_at_300_K_per_cm3": 1.9e+20, "distance_to_the_next_conduction_band_of_its_spin_eV": 0.94, "hole_mass_mₑ": 3.4, "hole_masses_by_direction_mₑ": {"at 3° from the normal to the ac plane": 1.7, "at 5° from c": 4.3, "at 5° from a": 22}, "hole_density_of_states_mass_mₑ": 4.3, "effective_density_of_valence_states_at_300_K_per_cm3": 2.2e+20, "distance_to_the_next_valence_band_of_its_spin_eV": 0.3}, "structure": {"cell": {"a": 5.188, "b": 5.301, "c": 5.442, "alpha": 62.46, "beta": 89.96, "gamma": 61.66}, "sites": [["Mn", "1a", 0, 0, 0], ["In", "1a", 0.2142, 0.5642, 0.6415], ["In", "1a", 0.721, 0.5556, 0.1481], ["Cr", "1a", 0.5043, 0.9905, 0.5088], ["O", "1a", 0.1333, 0.0825, 0.2853], ["O", "1a", 0.28, 0.0823, 0.7935], ["O", "1a", 0.3966, 0.4561, 0.3122], ["O", "1a", 0.6198, 0.5124, 0.7822], ["O", "1a", 0.7875, 0.8368, 0.2892], ["O", "1a", 0.881, 0.8354, 0.7958]], "relaxed_in": "r²SCAN+U (U = 1.7 eV on Mn and 1 eV on Cr)", "starting_structure": "a calculated one from the Alexandria database"}, "ground_state": {"method": "r²SCAN+U", "program": "dft", "energy_above_hull_meV_per_atom": 63, "magnetic_order": "antiferromagnetic"}, "notes_on_the_results": {"notes": ["Electrons: 1.48 mₑ at 3° from a, 2.14 at 3° from c and 210 normal to the ac plane, with a harmonic mean of 2.61. Their density-of-states mass, with all bands and valleys, is 3.88 mₑ. At the edge's own wavevector, the next band of its spin lies 0.94 eV higher. Among the states within 0.1 eV of the edge, that vertical distance is no smaller.", "The gap of these bands, 1.15 eV, is well under HSE06's, 2.57, but HSE06 can overstate the gaps of such compounds, so either may be the nearer.", "The magnetic cell is twice as large as the crystal's primitive cell. That folds the bands, so the next band can be the same one, brought from another wavevector."], "on_the_method": {"known_error": "We have no test on magnets or on bands as narrow as its holes', whose masses depend strongly on the functional and the U, and whose real carriers often hop as small polarons."}}, "run_times": {"this_property": ["r²SCAN+U single point with band energies, 5 runs (20 atoms, 196 k-points, spin-polarised): from 62 s (bands at 122 k-points) to 1.8 min (bands at 312 k-points) on 16 vCPUs (AMD EPYC), summing to 7.4 min.", "BoltzTraP2, band interpolation and Boltzmann transport (20 atoms, 6 bands, 665 irreducible k-points): 10 s on 4 vCPUs (Intel Xeon).", "Together these used 2.0 vCPU-hours."]}}